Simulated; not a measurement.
{"material": "amorphous Hf₉₀Al₁₀ oxide", "family": "amorphous high-κ oxides", "design": {"base": "Hf", "second": "Al", "second_percent": 10, "third": null, "third_percent": 0, "fourth": null, "fourth_percent": 0, "nitrogen": 0}, "nominal_atomic_percent": {"Al": 3.39, "Hf": 30.51, "O": 66.1}, "method": "One cell of this glass, which learned potentials quenched from the melt and DFT then relaxed. One cell's values scatter about the glass's. Springs kept the hot anions from pairing. So fast a quench leaves more disorder than a real glass has, and the composition may really crystallise or unmix. VASP then calculated the cells in r²SCAN+rVV10 at one k-point, without spin. A cell counts as relaxed if no force is over 0.15 eV/Å. A learned potential proposes how the ions follow a strain or a field, and directions in which it slides are pinned. That can leave one cell's modulus a fifth too high. The moduli are Voigt's averages, an upper bound. Neighbours are counted within 1.32 times the cation's usual distance to its three nearest anions, and their means are over the cations. The mean bond length averages each kind of bond's median. The formation energy is from the elements' crystals and molecules, whose runs had their own cutoff and k-meshes, with no correction. The electrons' responses are plain r²SCAN's. The spectrum is of independent electrons on a finer mesh, with the empty bands raised by HSE06's shift. Tauc's line is fitted where α is 30,000 to 200,000 per cm, and no gap is given where it ends well below the cells' lowest transitions. The index is at 633 nm, from ε∞ in a finite field, with that spectrum's dispersion.", "check_against_measurements": {"summary": "Against measurements on dense films and bulk glasses of oxides and oxynitrides, this method's mean error, and its root-mean-square error in a change, were: density 1% low and 5% (45 cases); Young's modulus 18% low and 21% (29 cases); index 1% high and 3% (34 cases); dielectric constant κ 3% low and 37% (76 cases); Tauc gap 13% low and 23% (31 cases, and 1 with no value). Over amorphous materials of all sorts, they were 1% high and 2% for 50 bond lengths, and 1% high and 13% for 53 coordination numbers. No formation energy or thermal conductivity was compared.", "properties": {"density": {"bar": "met", "least_change_taken_as_resolved": "12%"}, "Young's modulus": {"bar": "missed, with an error in a change of 21% (23% among films), against a bar of 11% and 64% for predicting no change", "least_change_taken_as_resolved": "26%"}, "refractive index": {"bar": "missed, with an error in a change of 4.1% among films, against a bar of 3.5% and 19% for predicting no change", "least_change_taken_as_resolved": "7%"}, "dielectric constant κ": {"bar": "missed, with an error in a change of 37% (45% among films), against a bar of 15% and 90% for predicting no change", "least_change_taken_as_resolved": "57%"}, "Tauc gap": {"bar": "missed, with an error in a change of 23%, against a bar of 9% and 39% for predicting no change", "least_change_taken_as_resolved": "26%"}, "mean bond length": {"bar": "missed, with an error in a change of 2.7% among films, against a bar of 2% and 22% for predicting no change", "least_change_taken_as_resolved": "4%"}, "mean coordination number": {"bar": "missed, with an error in a change of 13% (15% among films), against a bar of 10% and 69% for predicting no change", "least_change_taken_as_resolved": "17%"}}}, "atoms_in_the_cell": {"Al": 2, "Hf": 31, "O": 65}, "density_g_per_cm3": 8.808, "youngs_modulus_gpa": 132.194, "mean_coordination": 6.03, "mean_bond_length_angstrom": 2.075, "formation_energy_ev_per_atom": -3.682, "bulk_modulus_gpa": 109.068, "shear_modulus_gpa": 50.923, "failures": [], "structure_from_the_learned_potential": {"cubic_cell_side_angstrom": 10.809, "positions_angstrom": {"Al": [[5.688, 8.29, 7.436], [5.999, 3.076, 2.75]], "Hf": [[9.323, 9.218, 7.999], [3.891, 6.097, 9.596], [7.458, 8.351, 2.686], [1.854, 10.501, 5.851], [3.51, 7.301, 1.529], [6.677, 8.757, 10.092], [4.111, 0.006, 9.246], [0.657, 3.354, 6.287], [3.701, 5.443, 6.533], [8.995, 3.14, 0.842], [9.6, 0.178, 10.509], [4.353, 2.247, 7.128], [2.22, 0.385, 1.193], [8.121, 1.547, 7.289], [6.338, 5.563, 0.693], [0.926, 3.549, 9.982], [5.949, 0.294, 4.964], [9.306, 10.44, 4.448], [1.003, 7.181, 7.152], [3.995, 3.128, 0.268], [0.524, 5.165, 3.015], [9.318, 6.557, 10.401], [0.486, 8.492, 2.663], [1.016, 8.736, 10.307], [8.682, 2.744, 4.289], [6.504, 5.34, 4.564], [6.215, 0.725, 1.041], [2.877, 2.453, 4.026], [6.856, 4.938, 8.145], [9.367, 6.271, 5.342], [4.019, 8.081, 4.664]], "O": [[9.763, 1.286, 3.533], [4.114, 3.149, 2.628], [5.375, 8.937, 5.845], [4.307, 2.131, 9.182], [8.169, 1.166, 0.735], [9.636, 4.554, 4.164], [2.49, 10.163, 10.149], [2.518, 6.117, 8.046], [3.296, 0.442, 7.4], [7.72, 3.2, 8.296], [1.383, 1.606, 5.537], [0.024, 10.103, 9.142], [0.474, 9.695, 4.385], [2.356, 9.05, 1.834], [1.471, 9.075, 7.152], [7.742, 7.068, 1.081], [5.995, 1.139, 3.058], [7.707, 5.47, 6.282], [0.197, 5.425, 6.345], [4.324, 1.594, 5.14], [2.565, 7.029, 5.658], [5.144, 6.57, 7.724], [4.936, 7.874, 2.883], [2.818, 4.366, 9.882], [10.562, 6.919, 3.777], [10.499, 5.062, 9.869], [7.784, 1.109, 5.216], [10.708, 7.562, 8.945], [1.998, 6.599, 2.621], [4.752, 6.069, 4.942], [0.313, 10.222, 0.955], [10.677, 4.065, 1.524], [9.487, 10.54, 6.475], [5.275, 4.124, 7.014], [7.753, 6.855, 4.083], [5.319, 7.312, 10.809], [7.935, 3.09, 2.476], [7.284, 8.789, 7.97], [6.075, 1.08, 6.971], [2.097, 2.325, 0.48], [2.908, 3.618, 6.266], [6.62, 3.367, 4.533], [10.322, 2.075, 10.459], [8.129, 4.734, 0.14], [2.179, 0.975, 3.025], [8.727, 8.95, 10.177], [9.304, 9.105, 2.77], [2.613, 7.4, 10.469], [5.956, 2.855, 0.882], [7.685, 6.522, 9.186], [9.543, 2.714, 6.232], [5.523, 4.76, 9.739], [6.61, 9.535, 1.291], [3.248, 9.854, 4.651], [0.944, 2.969, 8.142], [4.791, 8.949, 8.777], [4.169, 0.828, 0.659], [6.081, 10.71, 9.958], [6.19, 4.994, 2.6], [9.839, 7.817, 6.501], [1.478, 3.934, 4.172], [10.754, 7.538, 0.859], [7.287, 9.717, 4.191], [8.564, 0.359, 8.769], [4.122, 5.386, 0.918]]}}, "structure_relaxed_by_dft": {"cubic_cell_side_angstrom": 10.77, "positions_angstrom": {"Al": [[5.684, 8.249, 7.402], [5.989, 3.06, 2.739]], "Hf": [[9.314, 9.194, 7.966], [3.874, 6.094, 9.548], [7.382, 8.304, 2.697], [1.852, 10.483, 5.841], [3.519, 7.282, 1.524], [6.665, 8.7, 10.057], [4.106, 0.002, 9.205], [0.639, 3.353, 6.257], [3.677, 5.439, 6.495], [8.957, 3.135, 0.799], [9.566, 0.167, 10.493], [4.342, 2.261, 7.105], [2.217, 0.391, 1.188], [8.097, 1.513, 7.255], [6.305, 5.525, 0.706], [0.921, 3.541, 9.938], [5.899, 0.289, 4.95], [9.257, 10.383, 4.427], [0.991, 7.16, 7.117], [3.979, 3.141, 0.276], [0.523, 5.155, 2.996], [9.276, 6.551, 10.376], [0.482, 8.47, 2.667], [1.016, 8.696, 10.267], [8.652, 2.714, 4.263], [6.462, 5.296, 4.586], [6.193, 0.719, 1.018], [2.86, 2.454, 4.01], [6.839, 4.916, 8.139], [9.323, 6.243, 5.32], [3.982, 8.053, 4.616]], "O": [[9.729, 1.258, 3.493], [4.104, 3.119, 2.596], [5.35, 8.86, 5.81], [4.293, 2.125, 9.144], [8.141, 1.172, 0.736], [9.634, 4.519, 4.163], [2.495, 10.11, 10.118], [2.505, 6.121, 8.014], [3.287, 0.437, 7.359], [7.689, 3.169, 8.274], [1.373, 1.613, 5.504], [0.035, 10.074, 9.124], [0.479, 9.657, 4.376], [2.378, 9.023, 1.864], [1.424, 9.066, 7.146], [7.71, 7.039, 1.09], [5.986, 1.129, 3.039], [7.682, 5.446, 6.288], [0.19, 5.41, 6.333], [4.314, 1.621, 5.119], [2.533, 7.023, 5.634], [5.125, 6.534, 7.687], [4.982, 7.866, 2.863], [2.8, 4.364, 9.836], [10.516, 6.893, 3.762], [10.431, 5.034, 9.8], [7.758, 1.081, 5.185], [10.656, 7.534, 8.909], [2.025, 6.579, 2.648], [4.704, 6.053, 4.891], [0.323, 10.163, 0.964], [10.641, 4.063, 1.49], [9.474, 10.532, 6.455], [5.277, 4.124, 6.958], [7.71, 6.801, 4.076], [5.286, 7.281, 0.03], [7.923, 3.112, 2.453], [7.272, 8.783, 7.922], [6.048, 1.059, 6.942], [2.084, 2.327, 0.479], [2.894, 3.608, 6.266], [6.602, 3.323, 4.523], [10.295, 2.052, 10.417], [8.085, 4.731, 0.105], [2.159, 0.971, 3.019], [8.712, 8.897, 10.149], [9.252, 9.055, 2.763], [2.602, 7.37, 10.454], [5.953, 2.869, 0.866], [7.594, 6.553, 9.183], [9.493, 2.701, 6.211], [5.486, 4.741, 9.706], [6.599, 9.504, 1.27], [3.288, 9.867, 4.658], [0.947, 2.932, 8.105], [4.772, 8.882, 8.751], [4.157, 0.824, 0.647], [6.069, 10.668, 9.901], [6.159, 4.971, 2.619], [9.796, 7.805, 6.451], [1.494, 3.955, 4.17], [10.718, 7.487, 0.864], [7.24, 9.667, 4.189], [8.543, 0.344, 8.75], [4.1, 5.348, 0.926]]}}, "run_times": ["melt and quench on the learned potential PET-MAD-S 1.6, 4 runs (98 to 103 atoms): 4,398 to 9,677 s each on 4 vCPUs (AMD EPYC, Intel Xeon).", "r²SCAN+rVV10 relaxation in VASP, 6 runs (98 to 103 atoms): 314 to 694 s each on 16 vCPUs (AMD EPYC, Intel Xeon).", "r²SCAN response to a field in VASP, 4 runs (98 to 100 atoms): 791 to 1,799 s each on 16 vCPUs (AMD EPYC, Intel Xeon).", "r²SCAN+rVV10 force constants in VASP, 4 runs (98 to 100 atoms): 533 to 1,133 s each on 16 vCPUs (AMD EPYC, Intel Xeon).", "r²SCAN+rVV10 elastic constants in VASP, 6 runs (98 to 103 atoms): 902 to 1,837 s each on 16 vCPUs (AMD EPYC).", "HSE06 levels in VASP, 4 runs (98 to 100 atoms): 159 to 302 s each on 16 vCPUs (AMD EPYC, Intel Xeon).", "r²SCAN optical spectrum in VASP, 4 runs (98 to 100 atoms): 512 to 559 s each on 16 vCPUs (AMD EPYC, Intel Xeon).", "melt and quench on the learned potential PET-MAD-S 1.6 (with VASP's single points, to correct its pressure), 2 runs (98 to 100 atoms): 6,130 to 6,383 s each on 4 vCPUs (AMD EPYC)."]}